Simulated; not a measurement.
{"formula": "Bi3AsSe2", "space_group": "C2/c", "property": "optical response and colour of a metal", "method": {"name": "r²SCAN+rVV10", "program": "dft", "known_error": "In our tests on 21 metals, its reflectance near 633 nm missed the measured one by 4 percentage points in the median, but by 19 to 28 in copper, TiN and AuAl₂, and in an earlier test by 38 in VN."}, "notes": ["The spectrum is that of independent particles, without local fields or spin–orbit coupling. The free electrons' damping isn't calculated, but taken as 0.1 eV. The transitions between bands are smeared by 0.1 eV, and their lifetimes, which would smooth peaks and dips, are left out.", "A reflectance is a flat surface's at normal incidence, and the colour is that of its mirror reflection in daylight. They and ε are means over polarisations. The film is free-standing and has that mean ε, and the sunlight is AM1.5G. The sphere is far smaller than the wavelength, and a value for a range is a mean over photon energy.", "The lowest plasmon is taken as the first energy at which ε₁ rises through zero with an ε₂ under 2, or under 5 if that zero is sharp. The strongest peak of energy loss can lie far higher."], "caution": "The crystal's structure or ground state is in some doubt; see the notes after the results.", "structure": {"cell": {"a": 6.968, "b": 13.871, "c": 7.427, "beta": 113.91}, "sites": [["Bi", "4c", 0.25, 0.25, 0], ["Bi", "8f", 0.2392, 0.0779, 0.4997], ["As", "4e", 0, 0.9184, 0.25], ["Se", "4e", 0, 0.2452, 0.25], ["Se", "4e", 0, 0.584, 0.25]], "relaxed_in": "r²SCAN+rVV10", "starting_structure": "a calculated one from the Alexandria database"}, "values": {"unscreened_plasma_energy_of_free_electrons_eV": 6.57, "least_unscreened_plasma_energy_over_polarisations_eV": 4.98, "polarisation_of_plasmon_and_onset": "in the direction in which the crystal conducts best", "lowest_plasmon_eV": 6.42, "interband_onset_eV": null, "reflectance_percent": {"450 nm": 78, "550 nm": 77, "633 nm": 74, "650 nm": 73}, "permittivity_at_633_nm": {"ε1": -20, "ε2": 42}, "interband_ε2": {"0.5 eV": 106, "0.75 eV": 50, "1 eV": 24, "1.25 eV": 14, "1.5 eV": 24, "2 eV": 39, "3 eV": 9.7, "5 eV": 2.0}, "plasmonic_quality_−ε1/ε2_at_633_nm": 0.48, "colour_CIELAB": {"L*": 90, "a*": -1, "b*": -1, "C*": 1}, "sunlight_absorbed_by_an_opaque_piece_percent": 24, "daylight_through_a_10_nm_film_percent": 11, "width_of_hyperbolic_range_eV": 0.0, "absorption_of_a_small_sphere_in_water_um2_per_um3": {"400 to 700 nm": 7.7, "700 to 1350 nm": 3.6}, "mean_interband_ε2_from_800_to_2500_nm": 36}, "ground_state": {"method": "r²SCAN+rVV10", "program": "dft", "energy_above_hull_meV_per_atom": 125, "magnetic_order": "none"}, "notes_on_the_results": {"notes": ["The free electrons' plasma energy is 6.57 eV (7.4 at 16° from c, 7.0 along b and 5.0 at 40° from a). The plasmon is given for light polarised in the direction in which the crystal conducts best. That polarisation's ε₁ first rises through zero at 1.45 eV, but with an ε₂ of 18 that is too damped to count as a plasmon. The lowest zero that is sharp, or has little loss, is the plasmon at 6.42 eV.", "Up to 8 eV, the mean ε₂ of the transitions between bands has a local peak of 46 at 1.8 eV. For light polarised in the direction in which the crystal conducts best, the ε₂ of the transitions between bands is already over 1 at 0.3 eV, the lowest energy that is looked at, so no onset is given. A clear window, in which it stays under 1 just above the plasmon, is looked for only where the plasmon lies under 5 eV.", "At 633 nm, depending on the polarisation, the reflectance runs from 70 to 77%, a contrast of 7 points.", "Between 0.5 and 5 eV, a small sphere of it in water absorbs with its most prominent peak at 1.38 eV, where its cross-section for each volume is 6.4 μm² per μm³ and ε is −7.1 + 14i for the polarisation that absorbs most. By 5 eV that cross-section has risen further, to 196. The sphere's plasmon needs ε₁ near −3.5 and a small ε₂.", "From 5.80 eV to 7.05 eV, ε₁ is negative for one polarisation and positive for another, and that is the widest of several such stretches. But to count as hyperbolic it has to be larger in size than ε₂ in both, and no such range is 0.05 eV wide. Within that stretch it comes nearest at 6.44 eV, where ε is −1.1 + 1.4i along b and 2.4 + 3.3i at 40° from a.", "The remaining notes are on the crystal's structure and ground state.", "Started from a learned potential's guess instead, DFT relaxes the crystal into another form, with space group C2/c and 27.38 Å³ per atom, which is 6 meV per atom lower, and which the energy above the hull doesn't count."]}, "run_times": {"this_property": ["r²SCAN+rVV10 single point with independent-particle optics (12 atoms, 240 k-points, 185 bands, k·p interpolation between the k-points): 1.7 min on 16 vCPUs (AMD EPYC)."]}}